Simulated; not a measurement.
{"formula": "TiVMo14", "space_group": "Cmmm", "property": "optical response and colour of a metal", "method": {"name": "r²SCAN", "program": "dft", "known_error": "In our tests on 21 metals, its reflectance near 633 nm missed the measured one by 4 percentage points in the median, but by 19 to 28 in copper, TiN and AuAl₂, and in an earlier test by 38 in VN."}, "notes": ["The spectrum is that of independent particles, without local fields or spin–orbit coupling. The free electrons' damping isn't calculated, but taken as 0.1 eV. The transitions between bands are smeared by 0.1 eV, and their lifetimes, which would smooth peaks and dips, are left out.", "A reflectance is a flat surface's at normal incidence, and the colour is that of its mirror reflection in daylight. They and ε are means over polarisations. The film is free-standing and has that mean ε, and the sunlight is AM1.5G. The sphere is far smaller than the wavelength, and a value for a range is a mean over photon energy.", "The lowest plasmon is taken as the first energy at which ε₁ rises through zero with an ε₂ under 2, or under 5 if that zero is sharp. The strongest peak of energy loss can lie far higher. Over 8 eV ε₁ often grazes zero, so the plasmon can be many eV wide, and another zero could have counted. Its energy hasn't been tested against measurement."], "structure": {"cell": {"a": 6.281, "b": 8.887, "c": 8.876}, "sites": [["Ti", "2a", 0, 0, 0], ["V", "2b", 0.5, 0, 0], ["Mo", "2c", 0.5, 0, 0.5], ["Mo", "2d", 0, 0, 0.5], ["Mo", "4e", 0.25, 0.25, 0], ["Mo", "4f", 0.25, 0.25, 0.5], ["Mo", "8n", 0, 0.2498, 0.2477], ["Mo", "8o", 0.2518, 0, 0.2506]], "relaxed_in": "r²SCAN", "starting_structure": "a calculated one from the Alexandria database"}, "values": {"unscreened_plasma_energy_of_free_electrons_eV": 7.01, "least_unscreened_plasma_energy_over_polarisations_eV": 6.69, "polarisation_of_plasmon_and_onset": "none, as they are those of the mean ε", "lowest_plasmon_eV": 11.14, "interband_onset_eV": null, "reflectance_percent": {"450 nm": 58, "550 nm": 60, "633 nm": 61, "650 nm": 62}, "permittivity_at_633_nm": {"ε1": -2.1, "ε2": 30}, "interband_ε2": {"0.5 eV": 53, "0.75 eV": 34, "1 eV": 36, "1.25 eV": 37, "1.5 eV": 34, "2 eV": 29, "3 eV": 24, "5 eV": 18}, "plasmonic_quality_−ε1/ε2_at_633_nm": 0.07, "colour_CIELAB": {"L*": 82, "a*": 0, "b*": 2, "C*": 2}, "sunlight_absorbed_by_an_opaque_piece_percent": 33, "daylight_through_a_10_nm_film_percent": 14, "width_of_hyperbolic_range_eV": 0.0, "absorption_of_a_small_sphere_in_water_um2_per_um3": {"400 to 700 nm": 9.6, "700 to 1350 nm": 3.8}, "mean_interband_ε2_from_800_to_2500_nm": 36}, "ground_state": {"method": "r²SCAN", "program": "dft", "energy_above_hull_meV_per_atom": 11, "magnetic_order": "none"}, "notes_on_the_results": {"notes": ["The free electrons' plasma energy is 7.01 eV (7.2 along a, 7.1 along b and 6.7 along c). The mean ε₁ first rises through zero at 2.95 eV, but with an ε₂ of 24 that is too damped to count as a plasmon. The lowest zero that is sharp, or has little loss, is the plasmon at 11.14 eV.", "The mean ε₂ of the transitions between bands is already over 1 at 0.3 eV, the lowest energy that is looked at, so no onset is given. A clear window, in which it stays under 1 just above the plasmon, is looked for only where the plasmon lies under 5 eV.", "At 633 nm, depending on the polarisation, it reflects 63% along a, 60% along b and 61% along c, a contrast of 3 points.", "The absorption of a small sphere of it in water has no strong, clear peak between 0.5 and 5 eV, but rises to 23 μm² per μm³ by 5 eV. The sphere's plasmon needs ε₁ near −3.5 and a small ε₂.", "From 2.65 eV to 3.32 eV, ε₁ is negative for one polarisation and positive for another, and that is the widest of several such stretches. But to count as hyperbolic it has to be larger in size than ε₂ in both, and no such range is 0.05 eV wide. Within that stretch it comes nearest at 3.12 eV, where ε is −0.50 + 23i along a, 0.54 + 24i along b and 0.51 + 23i along c."]}, "run_times": {"this_property": ["r²SCAN single point with independent-particle optics (16 atoms, 256 k-points, 270 bands, k·p interpolation between the k-points): 8.5 min on 4 vCPUs (AMD EPYC)."]}}